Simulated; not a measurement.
{"formula": "TlTiSbO4", "space_group": "P2_1/m", "property": "effective masses", "method": {"name": "r²SCAN+rVV10 without spin–orbit coupling or phonons, as the bare bands' conductivity masses, averaged over each edge's carriers at 300 K", "program": "The DFT code and BoltzTraP2 26.3.1", "known_error": "Without spin–orbit coupling, masses in compounds of Tl, Pb, Bi, Po or At can be far off, and in our tests on two lead chalcogenides were about four times the measured ones or more."}, "notes": ["A carrier's mass is the harmonic mean over directions.", "The distance to the next band is the least at one k-point, among the states within 0.1 eV of the edge.", "Spin–orbit coupling on its heavy atoms can change the masses markedly.", "Coordinates of k are in the reciprocal axes of the conventional cell.", "The remaining notes are on the crystal's structure and ground state.", "In a wide-gap oxide of Ti, V, Nb, Ta, Mo or W, the gap in r²SCAN+rVV10 is typically 0 to 15% below the measured edge of absorption, by our tests.", "With spin–orbit coupling a gap in r²SCAN+rVV10 is usually too narrow, so it needn't be nearer the real one than the gap without."], "caution": "The crystal's structure or ground state is in some doubt; see the notes after the results.", "structure": {"cell": {"a": 6.206, "b": 5.961, "c": 7.091, "beta": 110.9}, "sites": [["Tl", "2e", 0.1814, 0.25, 0.4861], ["Ti", "2e", 0.5827, 0.25, 0.2614], ["Sb", "2e", 0.8172, 0.25, 0.8594], ["O", "2e", 0.8018, 0.25, 0.1474], ["O", "2e", 0.7559, 0.25, 0.5237], ["O", "4f", 0.4075, 0.5045, 0.2095]], "relaxed_in": "r²SCAN+rVV10", "starting_structure": "a calculated one from the Alexandria database"}, "values": {"electron_mass_mₑ": 1.5, "electron_masses_by_direction_mₑ": {"along b": 0.71, "normal to the ab plane": 2.4, "along a": 7.2}, "electron_density_of_states_mass_mₑ": 5.8, "effective_density_of_conduction_states_at_300_K_per_cm3": 3.5e+20, "conduction_bottom_at": "near k = (0.5, 0.44, 0)", "distance_to_the_next_conduction_band_eV": 0.0, "hole_mass_mₑ": 2.7, "hole_masses_by_direction_mₑ": {"at 7° from the normal to the ab plane": 2.1, "along b": 2.6, "at 7° from a": 4.5}, "hole_density_of_states_mass_mₑ": 4.9, "effective_density_of_valence_states_at_300_K_per_cm3": 2.7e+20, "valence_top_at": "near k = (0, 0.48, 0)", "distance_to_the_next_valence_band_eV": 0.0}, "ground_state": {"method": "r²SCAN+rVV10", "program": "dft", "energy_above_hull_meV_per_atom": 84, "magnetic_order": "none"}, "notes_on_the_results": {"notes": ["The remaining notes are on the crystal's structure and ground state.", "The crystal's relaxation moved far from the starting structure.", "The crystal's strongest bonds, judged by their lengths, formed layers before its relaxation, and now form a three-dimensional network."]}, "run_times": {"this_property": ["r²SCAN+rVV10 single point with band energies, 5 runs (14 atoms, 36 k-points): from 7 s (bands at 77 k-points) to 24 s (bands at 320 k-points) on 16 vCPUs (Intel Xeon), summing to 74 s.", "r²SCAN+rVV10 single point with band energies (14 atoms, 36 k-points, bands at 2 k-points): 11 s on 4 vCPUs (Intel Xeon).", "BoltzTraP2, band interpolation and Boltzmann transport (14 atoms, 6 bands, 576 irreducible k-points): 7 s on 4 vCPUs (Intel Xeon).", "Together these used 21 vCPU-minutes."]}}